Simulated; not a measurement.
{"material": "amorphous Si₆₆Al₁₄Ti₁₂B₈ oxide", "family": "silicate glasses and oxynitrides", "design": {"base": "Si", "second": "Al", "second_percent": 14, "third": "B", "third_percent": 8, "fourth": "Ti", "fourth_percent": 12, "nitrogen": 0}, "nominal_atomic_percent": {"Al": 4.84, "B": 2.77, "O": 65.4, "Si": 22.84, "Ti": 4.15}, "method": "One cell of this glass, which learned potentials quenched from the melt and DFT then relaxed. One cell's values scatter about the glass's. Springs kept the hot anions from pairing. So fast a quench leaves more disorder than a real glass has, and the composition may really crystallise or unmix. VASP then calculated the cells in r²SCAN+rVV10 at one k-point, without spin. A cell counts as relaxed if no force is over 0.15 eV/Å. A learned potential proposes how the ions follow a strain or a field, and directions in which it slides are pinned. That can leave one cell's modulus a fifth too high. The moduli are Voigt's averages, an upper bound. Neighbours are counted within 1.32 times the cation's usual distance to its three nearest anions, and their means are over the cations. The mean bond length averages each kind of bond's median. The formation energy is from the elements' crystals and molecules, whose runs had their own cutoff and k-meshes, with no correction. The electrons' responses are plain r²SCAN's. The spectrum is of independent electrons on a finer mesh, with the empty bands raised by HSE06's shift. Tauc's line is fitted where α is 30,000 to 100,000 per cm, and no gap is given where it ends well below the cells' lowest transitions. The index is at 633 nm, from ε∞ in a finite field, with that spectrum's dispersion.", "check_against_measurements": {"summary": "Against measurements on dense films and bulk glasses of oxides and oxynitrides, this method's mean error, and its root-mean-square error in a change, were: density 1% low and 5% (45 cases); Young's modulus 18% low and 21% (29 cases); index 1% high and 3% (34 cases); dielectric constant κ 3% low and 37% (76 cases); Tauc gap 13% low and 23% (31 cases, and 1 with no value). Over amorphous materials of all sorts, they were 1% high and 2% for 50 bond lengths, and 1% high and 13% for 53 coordination numbers. No formation energy or thermal conductivity was compared.", "properties": {"density": {"bar": "met", "least_change_taken_as_resolved": "12%"}, "Young's modulus": {"bar": "missed, with an error in a change of 21% (23% among films), against a bar of 11% and 64% for predicting no change", "least_change_taken_as_resolved": "26%"}, "refractive index": {"bar": "missed, with an error in a change of 4.1% among films, against a bar of 3.5% and 19% for predicting no change", "least_change_taken_as_resolved": "7%"}, "dielectric constant κ": {"bar": "missed, with an error in a change of 37% (45% among films), against a bar of 15% and 90% for predicting no change", "least_change_taken_as_resolved": "45%"}, "Tauc gap": {"bar": "missed, with an error in a change of 23%, against a bar of 9% and 39% for predicting no change", "least_change_taken_as_resolved": "26%"}, "mean bond length": {"bar": "missed, with an error in a change of 2.7% among films, against a bar of 2% and 22% for predicting no change", "least_change_taken_as_resolved": "4%"}, "mean coordination number": {"bar": "missed, with an error in a change of 13% (15% among films), against a bar of 10% and 69% for predicting no change", "least_change_taken_as_resolved": "17%"}}}, "atoms_in_the_cell": {"Al": 5, "B": 3, "O": 66, "Si": 23, "Ti": 4}, "density_g_per_cm3": 2.356, "youngs_modulus_gpa": 62.504, "mean_coordination": 3.971, "mean_bond_length_angstrom": 1.657, "formation_energy_ev_per_atom": -2.955, "bulk_modulus_gpa": 36.012, "shear_modulus_gpa": 25.813, "failures": [], "structure_from_the_learned_potential": {"cubic_cell_side_angstrom": 11.243, "positions_angstrom": {"Al": [[8.081, 9.785, 9.692], [1.109, 2.773, 5.513], [8.452, 7.483, 1.591], [9.183, 9.864, 3.008], [6.995, 9.362, 6.625]], "B": [[11.06, 8.975, 1.504], [4.996, 0.444, 10.79], [9.735, 5.768, 10.811]], "O": [[1.51, 10.241, 4.485], [10.029, 4.98, 5.594], [2.18, 4.794, 9.879], [5.91, 1.441, 10.876], [7.889, 10.945, 10.961], [8.623, 3.009, 3.568], [0.878, 5.588, 2.471], [7.695, 8.911, 2.657], [5.849, 1.465, 7.784], [1.641, 0.866, 2.59], [10.154, 9.063, 4.207], [0.071, 10.556, 6.756], [4.266, 0.084, 0.639], [1.82, 1.23, 5.696], [9.69, 9.828, 8.968], [3.429, 6.384, 1.547], [0.179, 5.39, 7.916], [7.118, 3.975, 8.651], [10.718, 7.452, 6.342], [7.715, 1.667, 1.521], [3.814, 8.34, 8.053], [3.385, 5.701, 7.632], [6.597, 7.015, 1.073], [3.12, 4.148, 2.87], [2.594, 10.354, 6.909], [8.389, 7.418, 5.226], [2.048, 7.481, 6.397], [8.298, 2.233, 10.283], [1.162, 3.169, 1.34], [5.774, 7.455, 3.545], [2.778, 9.748, 2.137], [9.659, 3.235, 8.378], [4.806, 3.898, 6.424], [7.155, 10.378, 8.234], [4.397, 3.594, 9.16], [2.16, 4.061, 5.902], [0.703, 8.061, 1.066], [8.063, 6.164, 2.802], [8.809, 0.24, 3.431], [9.282, 0.756, 7.512], [10.312, 1.703, 2.001], [7.016, 8.411, 10.069], [8.223, 2.82, 6.249], [2.123, 7.645, 3.758], [8.943, 9.52, 6.526], [4.532, 8.758, 0.385], [4.065, 4.153, 0.399], [11.079, 5.695, 10.492], [6.634, 7.688, 7.049], [3.753, 5.986, 5.069], [0.21, 10.127, 2.15], [8.884, 4.774, 10.419], [7.156, 5.254, 5.617], [9.302, 6.775, 0.291], [1.651, 7.152, 9.06], [5.192, 10.275, 6.999], [9.702, 8.89, 1.53], [0.796, 3.084, 3.683], [8.796, 6.173, 7.525], [4.64, 6.162, 10.096], [4.85, 11.003, 9.592], [4.01, 8.673, 5.356], [5.555, 5.009, 2.491], [6.693, 9.668, 4.942], [10.804, 2.452, 6.144], [5.294, 9.935, 2.687]], "Si": [[6.481, 6.32, 2.61], [2.712, 7.16, 7.855], [3.846, 9.389, 6.807], [0.934, 5.702, 9.35], [3.002, 7.417, 5.078], [1.59, 10.526, 2.91], [0.574, 2.021, 2.324], [9.66, 8.355, 5.516], [8.811, 1.66, 2.697], [4.253, 9.932, 1.46], [4.098, 4.902, 1.814], [7.494, 1.23, 11.234], [10.3, 5.958, 6.89], [3.51, 4.841, 6.226], [8.489, 3.587, 9.438], [9.89, 10.51, 7.532], [7.623, 6.593, 6.424], [5.736, 11.202, 8.251], [9.539, 2.286, 7.068], [1.44, 10.963, 5.958], [3.801, 4.744, 10.135], [1.538, 4.147, 2.595], [6.315, 9.011, 3.553]], "Ti": [[1.85, 7.086, 2.092], [5.643, 7.575, 10.812], [8.499, 4.117, 5.034], [5.633, 3.262, 7.92]]}}, "structure_relaxed_by_dft": {"cubic_cell_side_angstrom": 11.325, "positions_angstrom": {"Al": [[8.13, 9.879, 9.732], [1.14, 2.77, 5.585], [8.496, 7.571, 1.53], [9.245, 9.921, 3.03], [7.045, 9.419, 6.657]], "B": [[11.153, 9.002, 1.554], [5.072, 0.415, 10.875], [9.769, 5.87, 10.82]], "O": [[1.51, 10.309, 4.516], [10.089, 4.993, 5.654], [2.181, 4.899, 9.972], [5.978, 1.425, 10.967], [7.98, 11.059, 10.989], [8.684, 3.004, 3.612], [0.944, 5.596, 2.61], [7.746, 9.005, 2.649], [5.848, 1.478, 7.858], [1.629, 0.857, 2.623], [10.204, 9.124, 4.239], [0.072, 10.582, 6.794], [4.34, 0.051, 0.639], [1.8, 1.206, 5.765], [9.735, 9.892, 8.998], [3.44, 6.422, 1.6], [0.158, 5.45, 7.981], [7.162, 3.983, 8.69], [10.776, 7.491, 6.371], [7.812, 1.656, 1.527], [3.82, 8.396, 8.1], [3.37, 5.758, 7.688], [6.618, 7.119, 1.049], [3.195, 4.151, 2.9], [2.616, 10.407, 6.933], [8.452, 7.455, 5.255], [2.048, 7.541, 6.434], [8.34, 2.303, 10.388], [1.196, 3.195, 1.41], [5.842, 7.516, 3.552], [2.808, 9.855, 2.164], [9.713, 3.226, 8.447], [4.859, 3.974, 6.515], [7.213, 10.467, 8.252], [4.409, 3.676, 9.244], [2.21, 4.048, 5.974], [0.705, 8.065, 1.138], [8.128, 6.259, 2.739], [8.898, 0.226, 3.44], [9.387, 0.743, 7.528], [10.405, 1.741, 2.066], [7.024, 8.537, 10.128], [8.317, 2.814, 6.302], [2.172, 7.733, 3.794], [9.002, 9.572, 6.556], [4.542, 8.803, 0.418], [4.074, 4.221, 0.403], [11.134, 5.804, 10.553], [6.698, 7.738, 7.077], [3.745, 6.019, 5.12], [0.224, 10.161, 2.185], [8.957, 4.843, 10.422], [7.239, 5.273, 5.656], [9.278, 6.899, 0.165], [1.634, 7.23, 9.098], [5.226, 10.334, 7.06], [9.788, 8.925, 1.568], [0.856, 3.078, 3.759], [8.858, 6.218, 7.565], [4.65, 6.243, 10.181], [4.941, 11.059, 9.667], [4.053, 8.711, 5.415], [5.612, 5.084, 2.473], [6.743, 9.719, 4.971], [10.91, 2.503, 6.225], [5.327, 9.989, 2.711]], "Si": [[6.538, 6.401, 2.581], [2.705, 7.225, 7.901], [3.878, 9.449, 6.856], [0.917, 5.783, 9.416], [3.026, 7.469, 5.128], [1.599, 10.596, 2.939], [0.59, 2.039, 2.379], [9.718, 8.4, 5.546], [8.888, 1.662, 2.725], [4.283, 9.997, 1.483], [4.137, 4.947, 1.834], [7.568, 1.251, 11.313], [10.365, 5.995, 6.934], [3.533, 4.881, 6.296], [8.539, 3.622, 9.493], [9.961, 10.562, 7.556], [7.685, 6.628, 6.455], [5.782, 11.281, 8.299], [9.636, 2.289, 7.128], [1.441, 11.009, 5.999], [3.807, 4.828, 10.224], [1.603, 4.148, 2.679], [6.371, 9.079, 3.565]], "Ti": [[1.864, 7.102, 2.162], [5.663, 7.673, 10.874], [8.57, 4.108, 5.092], [5.64, 3.291, 8.015]]}}, "run_times": ["melt and quench on the learned potential PET-MAD-S 1.6 (with VASP's single points, to correct its pressure), 6 runs (99 to 101 atoms): 3,192 to 3,890 s each on 4 vCPUs (Intel Xeon).", "r²SCAN+rVV10 relaxation in VASP, 6 runs (99 to 101 atoms): 365 to 1,786 s each on 16 vCPUs (AMD EPYC, Intel Xeon).", "r²SCAN response to a field in VASP, 4 runs (99 to 101 atoms): 760 to 2,585 s each on 16 vCPUs (AMD EPYC, Intel Xeon).", "r²SCAN+rVV10 force constants in VASP, 4 runs (99 to 101 atoms): 443 to 706 s each on 16 vCPUs (AMD EPYC, Intel Xeon).", "r²SCAN+rVV10 elastic constants in VASP, 6 runs (99 to 101 atoms): 954 to 1,400 s each on 16 vCPUs (AMD EPYC, Intel Xeon).", "HSE06 levels in VASP, 4 runs (99 to 101 atoms): 122 to 220 s each on 16 vCPUs (AMD EPYC, Intel Xeon).", "r²SCAN optical spectrum in VASP, 4 runs (99 to 101 atoms): 680 to 954 s each on 16 vCPUs (AMD EPYC).", "r²SCAN response to a field in VASP (again, by damped steps, as the Born charges had missed their sum rule), 2 runs (101 atoms): 1,017 to 2,738 s each on 16 vCPUs (AMD EPYC, Intel Xeon)."]}